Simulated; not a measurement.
{"formula": "C20H24Cd2Cl4N2O4", "space_group": "P-1", "property": "relaxed structure and formation energy", "method": {"name": "r²SCAN+rVV10", "program": "dft", "known_error": "On molecular and organic crystals with hydrogen in our tests, none with a Hubbard U, it put 14 formation energies 0.1 eV per atom below their measured enthalpies, and made volumes 5% too small, on average. Its competing phases and elements may have used any of our builds. Put on one zero, their energies agreed within 0.13 meV per atom in nine of ten, but about one magnetic run in fifty ended in another state."}, "notes": ["The hull is built from a list of measured and predicted phases of these elements, in the same method. Most of those were relaxed by a learned potential and then loosely by DFT, which in a few left the potential's cell as it was.", "The formation energy leaves out zero-point energy, which matters with so much hydrogen, and in our tests those of compounds rich in N–H bonds lay 0.06 to 0.19 eV per atom below their measured enthalpies.", "An organic compound can lie far above the hull and still keep, since its bonds change only over high barriers.", "The groups are judged by their atoms' distances, and leave out bonds to metals.", "A label such as H1 counts that element's sites, in the structure's order.", "The formation energy is relative to N₂ molecules, H₂ molecules, hcp Cd, graphite, O₂ molecules and Cl₂ molecules.", "Our list of phases has no other structure of this formula, so none was compared.", "The gap in r²SCAN+rVV10 is typically 20 to 30% too narrow, by our tests."], "values": {"formation_energy_eV_per_atom": -0.386, "energy_above_hull_meV_per_atom": 127, "cohesive_energy_eV_per_atom": 4.66, "band_gap_eV": 2.29, "gap_is_direct": false, "least_direct_gap_eV": 2.31, "density_g_per_cm3": 1.99, "volume_Å3_per_atom": 10.78, "magnetic_order": "none", "covalent_groups_of_non_metals_per_formula_unit": {"C2H8N": 2, "C16H8O4": 1}, "dimensions_of_bonding": 2, "is_polar": false, "nearest_neighbours_Å": {"N–H": 1.03, "H–C": 1.08, "C–O": 1.26, "C–C": 1.37, "Cd–O": 2.31, "Cd–Cl": 2.56}, "neighbours": {"N": "2 H at 1.03 and 1.04 Å (107° apart) and 2 C at 1.48 Å (C–N–C 113°)", "H1, H3, H4, H5, H6, H7, H8, H10, H11 and H12": "1 C at 1.08 to 1.09 Å", "H2": "1 N at 1.04 Å, facing 1 O at 1.77 Å (N–H···O 178°)", "H9": "1 N at 1.03 Å, facing 1 O at 2.01 Å (N–H···O 152°)", "Cd1 and Cd2": "2 O at 2.31 to 2.34 Å and 4 Cl at 2.56 to 2.66 Å [CdO₂Cl₄ octahedron]", "C1 and C6": "3 H at 1.09 Å and 1 N at 1.48 Å", "C2, C3, C7 and C10": "1 H at 1.08 to 1.09 Å and 2 C at 1.37 to 1.42 Å (C–C–C 120 to 121°)", "C4": "2 O at 1.26 Å (126° apart) and 1 C at 1.50 Å", "C5, C8 and C9": "3 C at 1.37 to 1.50 Å", "O1 and O2": "1 C at 1.26 Å and 1 Cd at 2.31 to 2.34 Å (C–O–Cd 129 to 131°)", "Cl1 and Cl2": "2 Cd at 2.56 to 2.66 Å (85 to 89° apart)"}, "shortest_distances_of_other_pairs_Å": {"Cd–Cd": 3.58}, "lowest_mixture_of_other_formulas": [{"formula": "C", "share_of_atoms": 0.312}, {"formula": "CH4", "space_group": "I-43m", "share_of_atoms": 0.223, "formation_energy_eV_per_atom": -0.258, "structure_is_from": "the Materials Project"}, {"formula": "NH4Cl", "space_group": "P-43m", "share_of_atoms": 0.214, "formation_energy_eV_per_atom": -0.706, "structure_is_from": "the Materials Project"}, {"formula": "Cd(OH)Cl", "space_group": "P6_3mc", "share_of_atoms": 0.143, "formation_energy_eV_per_atom": -1.329, "structure_is_from": "the Materials Project"}, {"formula": "H2O", "space_group": "R-3", "share_of_atoms": 0.107, "formation_energy_eV_per_atom": -1.067, "structure_is_from": "the Materials Project"}], "energy_above_that_mixture_meV_per_atom": 127}, "structure": {"cell": {"a": 7.155, "b": 8.092, "c": 11.297, "alpha": 106.05, "beta": 99.75, "gamma": 99.63}, "sites": [["N", "2i", 0.2198, 0.2459, 0.7738], ["H", "2i", 0.0245, 0.2192, 0.6049], ["H", "2i", 0.1088, 0.23, 0.8218], ["H", "2i", 0.0803, 0.0184, 0.6224], ["H", "2i", 0.1049, 0.4777, 0.1883], ["H", "2i", 0.1506, 0.4029, 0.3868], ["H", "2i", 0.2053, 0.5033, 0.7701], ["H", "2i", 0.2542, 0.1712, 0.5862], ["H", "2i", 0.3585, 0.4928, 0.908], ["H", "2i", 0.3246, 0.1854, 0.8061], ["H", "2i", 0.3501, 0.6262, 0.5873], ["H", "2i", 0.4357, 0.4486, 0.7633], ["H", "2i", 0.4524, 0.0805, 0.3016], ["Cd", "1a", 0, 0, 0], ["Cd", "1d", 0.5, 0, 0], ["C", "2i", 0.1386, 0.1573, 0.6365], ["C", "2i", 0.1896, 0.5778, 0.2748], ["C", "2i", 0.2173, 0.5348, 0.3891], ["C", "2i", 0.2517, 0.7863, 0.1516], ["C", "2i", 0.2736, 0.7415, 0.2724], ["C", "2i", 0.3107, 0.4359, 0.8057], ["C", "2i", 0.3272, 0.657, 0.4992], ["C", "2i", 0.3876, 0.8742, 0.3855], ["C", "2i", 0.4152, 0.8294, 0.5011], ["C", "2i", 0.4719, 0.0441, 0.3876], ["O", "2i", 0.0845, 0.7975, 0.1013], ["O", "2i", 0.4035, 0.8123, 0.1106], ["Cl", "2i", 0.1752, 0.8676, 0.8197], ["Cl", "2i", 0.3225, 0.2226, 0.1143]], "relaxed_in": "r²SCAN+rVV10", "before_relaxation": {"source": "a measured one from the Crystallography Open Database", "space_group": "P-1", "cell": {"a": 7.222, "b": 8.258, "c": 11.575, "alpha": 104.61, "beta": 101.05, "gamma": 99.64}, "sites": [["N", "2i", 0.2197, 0.2573, 0.784], ["H", "2i", 0.0371, 0.224, 0.6208], ["H", "2i", 0.1205, 0.2292, 0.8172], ["H", "2i", 0.1253, 0.0642, 0.6258], ["H", "2i", 0.1476, 0.5005, 0.1992], ["H", "2i", 0.1909, 0.4241, 0.3853], ["H", "2i", 0.2029, 0.4971, 0.7909], ["H", "2i", 0.2516, 0.2286, 0.6116], ["H", "2i", 0.3107, 0.4794, 0.9167], ["H", "2i", 0.3136, 0.2065, 0.8104], ["H", "2i", 0.3566, 0.6265, 0.5691], ["H", "2i", 0.4155, 0.4711, 0.8093], ["H", "2i", 0.454, 0.0779, 0.3186], ["Cd", "1a", 0, 0, 0], ["Cd", "1d", 0.5, 0, 0], ["C", "2i", 0.1525, 0.1874, 0.6487], ["C", "2i", 0.2168, 0.5857, 0.2753], ["C", "2i", 0.2433, 0.5396, 0.3866], ["C", "2i", 0.2632, 0.7979, 0.1571], ["C", "2i", 0.2894, 0.7481, 0.2743], ["C", "2i", 0.2934, 0.4418, 0.829], ["C", "2i", 0.3417, 0.6584, 0.4943], ["C", "2i", 0.3948, 0.8781, 0.3874], ["C", "2i", 0.4217, 0.8309, 0.4986], ["C", "2i", 0.4728, 0.0467, 0.3911], ["O", "2i", 0.098, 0.8146, 0.1111], ["O", "2i", 0.4103, 0.8218, 0.1153], ["Cl", "2i", 0.1717, 0.8718, 0.8281], ["Cl", "2i", 0.3233, 0.2181, 0.1052]]}}, "measured": ["Measured at an unlisted temperature: a = 7.222 Å, b = 8.258 Å, c = 11.575 Å, α = 104.61°, β = 101.05° and γ = 99.64° (Wang et al., CrystEngComm, 2011; COD 7206291). The relaxed volume is 5.5% smaller. In the measured cell, the relaxed fractional coordinates put the farthest atom 0.57 Å from its measured place."], "notes_on_the_results": {"notes": ["DFT reaches this structure both by itself and after a learned potential has taken the relaxation's first steps. No distortion of lower symmetry was looked for, except any that an order of spins or orbitals brings, so the crystal may be unstable against one.", "Its volume ends 5% smaller than in the measured structure from which it began. The calculation leaves out thermal and zero-point expansion.", "Through its 2 O and 4 Cl, each Cd shares edges with 2 Cd. That count leaves out N and C.", "The strongest bonds, judged by their lengths, form layers and separate C₂H₈N groups, and the shortest contact between those is H–O at 1.77 Å. Between atoms other than H it is N–O at 2.81 Å.", "No moments survive from a start with parallel spins.", "The band gap is indirect, from the zone-boundary point k = (0, 0.5, 0) to a point near k = (0.26, −0.43, 0.45). The least direct gap lies at the zone-boundary point k = (0, 0.5, −0.5). Here k is in the reciprocal axes of the conventional cell."]}, "run_times": {"relaxation_and_ground_state": ["The learned potential PET-MAD, first guess at the structure, which DFT may not use (56 atoms): 44 s on 4 vCPUs (AMD EPYC).", "r²SCAN+rVV10 single point, 2 runs (56 atoms, 18 k-points, spin-polarised): 14 s each on 16 vCPUs (AMD EPYC).", "r²SCAN+rVV10 relaxation, 4 runs (56 atoms): from 14 s (18 k-points, 2 steps) to 49 s (18 k-points, 14 steps) on 16 vCPUs (AMD EPYC), summing to 1.9 min.", "r²SCAN+rVV10 single point with band energies, 3 runs (56 atoms, 18 k-points): from 12 s (bands at 15 k-points) to 33 s (bands at 110 k-points) on 16 vCPUs (AMD EPYC), summing to 75 s.", "Together these used 61 vCPU-minutes."]}}